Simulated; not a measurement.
{"formula": "BSe", "space_group": "R3m", "property": "one free layer's structure and bands, and the energy to peel it off the crystal", "method": {"name": "r²SCAN+rVV10, with HSE06 for the gap that is marked so", "program": "dft", "known_error": "In our tests its exfoliation energies lay within the wide scatter of measurements for three crystals and 35% under the one measurement for a fourth, the gaps of 11 monolayers were on average a fifth narrower than tunnelling spectra give on a substrate (which itself narrows them), and the ionisation energies of three dichalcogenides were within 0.15 eV of the usual values on a substrate, so that with the narrow gaps their affinities came out 0.4 to 0.6 eV too large, while wide-gap BN's ionisation energy was 1.5 eV too small. Those tests were all without HSE06."}, "notes": ["The layer's values leave out spin–orbit coupling.", "The shortest contact between the crystal's layers is Se–Se.", "The layer was relaxed with about 14 Å of vacuum between its images, keeping its symmetry, and wasn't tested for distortions or unstable vibrations. Its cell is converged to about 0.3% by its stress, with any steps made between relaxations in fixed cells.", "The space group and the ground state are the bulk crystal's, as are the sizes of the errors in the later notes, though their warnings about the method hold for the layer too.", "The remaining notes are on the crystal's structure and ground state.", "The gap in r²SCAN+rVV10 is typically 20 to 30% too narrow, by our tests."], "caution": "Some of these results are doubtful; see the notes after them.", "values": {"exfoliation_energy_meV_per_Å2": 17.2, "exfoliation_energy_meV_per_atom": 39, "layer_band_gap_eV": 2.96, "layer_gap_is_direct": false, "layer_least_direct_gap_eV": 3.59, "layer_valence_top_at": "Γ", "layer_conduction_bottom_at": "a point 0.7 of the way from Γ to M", "layer_band_gap_hse06_eV": 3.47, "layer_ionisation_energy_eV": 5.89, "layer_electron_affinity_eV": 2.92, "layer_magnetic_order": "none", "layer_thickness_between_outermost_nuclei_Å": 3.58, "layer_strain_when_freed_percent": 0.0, "layer_spacing_in_the_crystal_Å": 7.18, "shortest_contact_between_layers_Å": 4.05}, "structure": {"free_layer": {"layer_group_in_its_standard_setting": "p-6m2", "cell": {"a": 3.237, "b": 3.237, "gamma": 120.0}, "columns": ["element", "x", "y", "height_Å"], "atoms": [["B", 0.0, 0.0, -0.855], ["B", 0.0, 0.0, 0.855], ["Se", 0.3333, 0.6667, -1.79], ["Se", 0.3333, 0.6667, 1.79]], "relaxed_in": "r²SCAN+rVV10"}, "bulk_crystal": {"cell": {"a": 3.237, "c": 21.529}, "sites": [["B", "3a", 0, 0, 0], ["B", "3a", 0, 0, 0.0794], ["Se", "3a", 0, 0, 0.2898], ["Se", "3a", 0, 0, 0.4562]], "relaxed_in": "r²SCAN+rVV10", "starting_structure": "a calculated one from the Alexandria database"}}, "ground_state": {"method": "r²SCAN+rVV10", "program": "dft", "energy_above_hull_meV_per_atom": 30, "magnetic_order": "none"}, "notes_on_the_results": {"notes": ["Where the edges lie is less sure than the gap, since other valleys may come close.", "In HSE06, by the DFT code, at the same positions and without spin–orbit coupling, the layer's gap is 3.47 eV, indirect by 0.79 eV. The crystal's gap in HSE06 is 2.64 eV.", "The remaining notes are on the crystal's structure and ground state.", "The crystal's relaxation began in space group Cm with 4 atoms in the primitive cell, and ended within 0.03 Å of the higher symmetry of space group R3m.", "The crystal lies 30 meV per atom above another structure of this formula, one from our own calculations in space group C2/m."]}, "run_times": {"this_property": ["r²SCAN+rVV10 single point, 4 runs (4 atoms): from 4 s (49 k-points, cell with vacuum) to 7 s (196 k-points) on 4 vCPUs (AMD EPYC), summing to 23 s.", "r²SCAN+rVV10 relaxation in a fixed cell, 2 runs (4 atoms, 49 k-points, cell with vacuum, 3 steps): 7 s each on 4 vCPUs (AMD EPYC).", "r²SCAN+rVV10 single point with band energies, 2 runs (4 atoms, 49 k-points, cell with vacuum): 7 s (bands at 27 k-points) and 11 s (bands at 67 k-points) on 4 vCPUs (AMD EPYC).", "HSE06 single point with band energies, 2 runs (4 atoms): 10 s (147 k-points, bands at 7 k-points) and 36 s (98 k-points, bands at 5 k-points, cell with vacuum) on 16 vCPUs (AMD EPYC).", "Together these used 16 vCPU-minutes."]}}